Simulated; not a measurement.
{"material": "amorphous SiO₂/largely crystalline HfO₂ with an oxide layer of 75% B and 25% In", "family": "dipole layers between amorphous silica and largely crystalline hafnia", "design": {"dopant": "B", "codopant": "In", "share": 25}, "added_cations_1e14_per_cm2": {"B": 5.44, "In": 1.81}, "method": "Learned potentials made this structure. NEP89 quenched the two films, and PET-MAD relaxed them, and then, with every mass set to 25 u, melted the middle of the stack at 5000 K, held it at 3200 K for 4.5 ps, cooled it to 1400 K in 9 ps and then to 100 K, and relaxed it. r²SCAN at 500 eV (PAW, Γ point, dipole correction) then relaxed it for up to 12 steps, towards 0.12 eV/Å. Atoms tagged 0 stayed where the potentials put them, and those tagged 2 moved as one body. The undoped stacks' and crystalline oxides' values were calculated beforehand in the DFT code, with the same PAW files. A threshold shift is the vacuum step of a blank, which is the same stack with a layer of HfO₂, less this stack's.", "check_against_measurements": "This method missed its check: for six elements, differences between mean shifts were 0.32 V off, where 0.25 was allowed and predicting no change gives 0.44. That supports a large change's direction, and not its size. The other quantities are unchecked. No measured shift was compared for B. No measured shift was compared for In.", "limits": "There is no silicon channel, gate metal or fixed charge, and the layer was put at the interface by hand. The potentials have no explicit long-range electrostatics. PET-MAD's energies favour large dipoles more than r²SCAN's do, so it probably exaggerates differences between layers. The slab's free faces can set its gap. The melt's height is fixed by an assumed volume for each oxide, which the added thickness mostly repeats.", "note": "This is one small glass. Its step scatters from glass to glass by 0.6 to 1.2 V, depending on the layer, so only the mean of many is a prediction. A state's shares are as the DFT code divides it among the atoms, and another division would give other shares.", "zero_of_the_shifts": "The blank only adds HfO₂ to HfO₂, which should shift nothing, yet its vacuum step lies 0.26 ± 0.05 V from that of the stack with no layer, for an unknown cause. So the zero of these shifts is unsure by about that much, and those from the blank were mostly more negative than the measured ones. This layer's mean shift is negative from the blank and positive from the stack with no layer, so the calculation doesn't show which way it moves a threshold.", "threshold_shift_of_all_cells_V": {"mean": -0.153, "standard_error": 0.076, "cells": 126, "mean_from_the_stack_with_no_layer": 0.111}, "r2SCAN": {"vacuum_step_hafnia_less_silica_eV": -1.189, "slab_gap_eV": 2.952, "highest_filled_state_shares": {"O": 0.93, "Si": 0.0, "Hf": 0.06, "B": 0.01, "In": 0.0}, "lowest_empty_state_shares": {"O": 0.47, "Si": 0.02, "Hf": 0.02, "B": 0.01, "In": 0.47}, "threshold_shift_V": -0.239, "largest_force_left_eV_per_angstrom": 0.106, "dopants": {"B": {"effective_coordination_number": 2.96, "oxygen_bond_angstrom": 1.368, "share_of_its_oxygens_on_Si": 0.18, "share_of_its_oxygens_on_Hf": 0.82}, "In": {"effective_coordination_number": 4.21, "oxygen_bond_angstrom": 2.082, "share_of_its_oxygens_on_Si": 0.44, "share_of_its_oxygens_on_Hf": 0.78}}, "Si_O_Si_bridges": 44, "oxygens_on_one_Si": 8, "O_O_bonds": 0}, "structure_from_the_learned_potentials": {"cell_angstrom": [10.5, 10.5, 29.0], "elements": "O Si Si Si O O O Si O O O Si Si O Si O Si Si Si O Si O O Si O O O Si Si O O O O O Si O O Si O O Si O O O O Si O O Si O O O O Si O Si O O O Si Si O O Si O O O O O O O O O O O O O O O Hf O O O Hf O O O Hf O O Hf O Hf O O O O Hf O O O Hf O O Hf O O Hf Hf Hf O O O Hf O Hf O O O O O Hf Hf Hf Hf O O O Hf Hf O O Hf O O O Hf Hf Hf O Hf O O O B B O O O O O In B O O B B O B O O O In O", "tags": "00111100000110111001000110100110001110100111110011010100111110001101111012212111111212121221211121122221122121122121221212122111122212221121222111111111111111111111", "positions_angstrom": [[3.377, 3.662, 6.12], [4.443, 4.417, 7.104], [6.889, 6.268, 9.294], [3.857, 2.206, 12.008], [7.709, 6.452, 13.132], [9.976, 6.092, 11.726], [4.053, 10.207, 8.568], [3.452, 9.07, 7.565], [10.32, 10.194, 5.933], [0.429, 7.787, 7.216], [9.6, 4.135, 7.431], [4.371, 9.095, 12.515], [4.82, 10.379, 10.014], [0.727, 4.237, 5.476], [6.054, 9.245, 14.751], [4.223, 1.08, 10.915], [0.388, 7.414, 11.534], [1.226, 7.245, 8.565], [0.24, 4.218, 8.55], [3.344, 5.4, 13.661], [5.361, 7.169, 7.048], [0.87, 9.965, 8.388], [9.397, 2.346, 5.442], [9.606, 9.957, 12.952], [0.71, 1.271, 10.282], [4.699, 8.564, 6.661], [8.073, 2.082, 10.522], [9.644, 3.925, 5.844], [10.428, 0.563, 9.063], [1.776, 7.05, 12.259], [9.062, 10.355, 9.595], [4.219, 6.012, 6.981], [7.773, 5.666, 8.075], [6.551, 6.678, 6.056], [0.79, 1.662, 11.872], [4.444, 3.525, 11.286], [10.038, 3.814, 9.91], [0.819, 9.331, 6.888], [5.796, 9.537, 13.184], [2.749, 7.837, 8.403], [1.814, 3.294, 6.322], [7.8, 6.821, 10.501], [0.42, 0.406, 12.798], [3.246, 9.992, 13.217], [6.321, 0.134, 15.529], [3.216, 6.355, 12.319], [6.019, 4.172, 6.711], [0.948, 5.666, 8.661], [7.917, 0.458, 10.573], [6.447, 0.058, 9.998], [9.992, 1.498, 7.81], [10.07, 8.561, 12.288], [1.41, 1.772, 5.912], [4.454, 4.607, 10.114], [2.364, 9.515, 6.437], [7.235, 5.285, 6.566], [4.266, 7.492, 12.816], [2.245, 2.273, 12.185], [0.648, 7.794, 9.988], [9.062, 3.24, 11.064], [8.381, 5.965, 11.762], [4.112, 3.984, 8.628], [5.928, 7.349, 8.576], [10.37, 1.303, 6.228], [5.955, 5.149, 9.973], [10.105, 2.734, 12.189], [1.483, 3.366, 7.92], [8.315, 10.494, 12.085], [4.454, 9.079, 10.9], [8.083, 4.381, 11.642], [3.516, 5.763, 10.822], [8.346, 4.826, 5.449], [0.052, 1.878, 17.583], [3.399, 5.215, 21.74], [10.398, 10.464, 21.737], [8.693, 1.209, 19.946], [6.897, 7.742, 21.55], [5.458, 3.52, 19.069], [3.052, 1.818, 17.566], [3.331, 8.242, 19.302], [8.616, 6.453, 19.791], [1.506, 9.276, 19.645], [1.524, 3.17, 16.263], [10.398, 3.741, 23.126], [8.323, 6.799, 16.775], [8.647, 2.447, 23.497], [1.628, 1.504, 19.77], [1.648, 1.078, 22.02], [6.988, 5.066, 17.456], [5.147, 7.7, 23.505], [3.399, 3.74, 23.122], [3.507, 6.807, 17.713], [5.15, 1.077, 22.02], [0.008, 6.739, 17.995], [1.831, 6.708, 19.831], [9.25, 9.839, 14.516], [3.397, 2.489, 21.536], [9.174, 8.648, 16.099], [2.25, 7.872, 14.989], [1.652, 4.888, 23.556], [3.398, 10.462, 21.734], [8.648, 6.333, 22.037], [1.647, 2.447, 23.49], [8.518, 9.014, 19.627], [1.718, 5.612, 18.129], [8.648, 10.144, 23.554], [10.399, 5.217, 21.744], [6.778, 8.09, 19.463], [10.397, 8.997, 23.132], [1.432, 0.098, 18.088], [1.807, 0.848, 15.868], [5.148, 2.446, 23.492], [10.391, 2.492, 21.539], [9.066, 5.206, 18.117], [5.149, 4.886, 23.555], [10.225, 8.107, 19.468], [10.389, 7.744, 21.551], [8.645, 7.701, 23.512], [10.444, 7.353, 15.244], [6.897, 2.49, 21.537], [5.228, 6.456, 19.905], [8.648, 1.08, 22.022], [6.923, 2.108, 19.333], [5.15, 6.329, 22.033], [6.9, 3.739, 23.125], [6.084, 7.187, 17.587], [5.105, 1.242, 19.935], [4.401, 4.778, 16.248], [3.834, 6.648, 15.542], [3.398, 8.996, 23.129], [6.9, 5.216, 21.742], [1.649, 10.142, 23.551], [10.158, 2.544, 19.5], [5.147, 10.142, 23.552], [1.645, 7.701, 23.504], [8.65, 4.888, 23.558], [5.014, 5.29, 18.278], [3.617, 2.501, 19.418], [6.898, 8.995, 23.131], [9.798, 3.982, 16.622], [1.648, 6.33, 22.034], [6.899, 10.462, 21.737], [3.396, 7.74, 21.548], [8.403, 3.568, 19.151], [1.21, 7.042, 15.416], [0.212, 3.025, 16.748], [10.413, 9.394, 17.533], [7.588, 9.489, 17.128], [5.111, 9.081, 19.532], [7.182, 8.042, 14.768], [5.866, 6.043, 14.609], [2.971, 9.809, 15.254], [2.218, 2.001, 16.5], [3.165, 4.377, 18.837], [6.829, 1.217, 17.587], [7.086, 6.405, 17.128], [6.928, 0.129, 16.8], [0.374, 4.35, 18.992], [6.902, 6.803, 14.142], [4.564, 2.279, 13.49], [2.954, 9.46, 17.558], [1.783, 5.937, 16.034], [4.826, 4.066, 14.352], [4.719, 8.556, 15.418]]}, "structure_after_r2SCAN": {"cell_angstrom": [10.5, 10.5, 29.0], "elements": "O Si Si Si O O O Si O O O Si Si O Si O Si Si Si O Si O O Si O O O Si Si O O O O O Si O O Si O O Si O O O O Si O O Si O O O O Si O Si O O O Si Si O O Si O O O O O O O O O O O O O O O Hf O O O Hf O O O Hf O O Hf O Hf O O O O Hf O O O Hf O O Hf O O Hf Hf Hf O O O Hf O Hf O O O O O Hf Hf Hf Hf O O O Hf Hf O O Hf O O O Hf Hf Hf O Hf O O O B B O O O O O In B O O B B O B O O O In O", "tags": "00111100000110111001000110100110001110100111110011010100111110001101111012212111111212121221211121122221122121122121221212122111122212221121222111111111111111111111", "positions_angstrom": [[3.377, 3.662, 6.12], [4.443, 4.417, 7.104], [6.871, 6.255, 9.294], [3.85, 2.092, 11.967], [7.736, 6.222, 13.107], [9.976, 6.015, 11.642], [4.053, 10.207, 8.568], [3.452, 9.07, 7.565], [10.32, 10.194, 5.933], [0.429, 7.787, 7.216], [9.6, 4.135, 7.431], [4.337, 8.896, 12.374], [4.839, 10.304, 9.988], [0.727, 4.237, 5.476], [5.984, 9.02, 14.603], [4.196, 0.967, 10.888], [0.384, 7.346, 11.506], [1.226, 7.245, 8.565], [0.24, 4.218, 8.55], [3.324, 5.221, 13.572], [5.361, 7.169, 7.048], [0.87, 9.965, 8.388], [9.397, 2.346, 5.442], [9.574, 9.859, 12.94], [0.692, 1.234, 10.304], [4.699, 8.564, 6.661], [8.107, 1.993, 10.497], [9.644, 3.925, 5.844], [10.428, 0.563, 9.063], [1.755, 6.943, 12.234], [9.077, 10.299, 9.565], [4.219, 6.012, 6.981], [7.773, 5.666, 8.075], [6.551, 6.678, 6.056], [0.768, 1.6, 11.898], [4.486, 3.418, 11.27], [10.076, 3.745, 9.898], [0.819, 9.331, 6.888], [5.747, 9.36, 13.051], [2.749, 7.837, 8.403], [1.814, 3.294, 6.322], [7.783, 6.801, 10.504], [0.365, 0.349, 12.82], [3.169, 9.742, 13.063], [6.325, -0.13, 15.391], [3.165, 6.193, 12.261], [6.019, 4.172, 6.711], [0.948, 5.666, 8.661], [7.929, 0.377, 10.551], [6.458, -0.001, 9.978], [9.992, 1.498, 7.81], [10.067, 8.484, 12.264], [1.41, 1.772, 5.912], [4.45, 4.534, 10.116], [2.364, 9.515, 6.437], [7.235, 5.285, 6.566], [4.286, 7.292, 12.649], [2.241, 2.186, 12.178], [0.652, 7.792, 9.983], [9.081, 3.163, 11.025], [8.388, 5.871, 11.699], [4.112, 3.984, 8.628], [5.928, 7.349, 8.576], [10.37, 1.303, 6.228], [5.922, 5.159, 9.994], [10.098, 2.693, 12.19], [1.483, 3.366, 7.92], [8.296, 10.398, 12.063], [4.473, 8.948, 10.772], [8.07, 4.305, 11.51], [3.4, 5.599, 10.762], [8.346, 4.826, 5.449], [-0.096, 1.493, 17.387], [3.266, 4.803, 21.522], [10.264, 10.052, 21.519], [8.568, 0.833, 19.737], [6.764, 7.33, 21.332], [5.314, 3.144, 18.891], [2.925, 1.48, 17.349], [3.191, 7.888, 19.135], [8.472, 6.059, 19.562], [1.366, 8.906, 19.465], [1.353, 2.818, 16.081], [10.265, 3.329, 22.908], [8.165, 6.399, 16.518], [8.514, 2.035, 23.28], [1.494, 1.119, 19.563], [1.515, 0.666, 21.802], [6.848, 4.651, 17.22], [5.014, 7.288, 23.288], [3.266, 3.328, 22.905], [3.356, 6.479, 17.577], [5.017, 0.665, 21.802], [-0.144, 6.358, 17.748], [1.652, 6.325, 19.621], [9.19, 9.636, 14.485], [3.264, 2.077, 21.319], [9.052, 8.288, 15.939], [2.173, 7.61, 14.889], [1.519, 4.476, 23.339], [3.265, 10.05, 21.516], [8.515, 5.921, 21.819], [1.514, 2.035, 23.273], [8.403, 8.608, 19.472], [1.574, 5.232, 17.908], [8.515, 9.732, 23.336], [10.266, 4.805, 21.527], [6.663, 7.694, 19.223], [10.264, 8.585, 22.915], [1.278, -0.272, 17.903], [1.636, 0.501, 15.691], [5.015, 2.034, 23.274], [10.258, 2.08, 21.321], [8.907, 4.821, 17.888], [5.016, 4.474, 23.338], [10.105, 7.702, 19.26], [10.256, 7.332, 21.333], [8.512, 7.289, 23.294], [10.352, 7.068, 15.026], [6.764, 2.078, 21.32], [5.132, 6.072, 19.7], [8.514, 0.668, 21.805], [6.796, 1.76, 19.168], [5.017, 5.917, 21.816], [6.766, 3.327, 22.907], [5.911, 6.762, 17.315], [4.97, 0.858, 19.717], [4.28, 4.514, 16.094], [3.765, 6.411, 15.478], [3.265, 8.584, 22.911], [6.767, 4.804, 21.524], [1.516, 9.73, 23.333], [10.015, 2.174, 19.296], [5.014, 9.73, 23.334], [1.512, 7.289, 23.286], [8.517, 4.476, 23.34], [4.874, 4.899, 18.098], [3.485, 2.124, 19.208], [6.765, 8.583, 22.914], [9.597, 3.566, 16.401], [1.515, 5.918, 21.816], [6.766, 10.05, 21.519], [3.263, 7.328, 21.331], [8.272, 3.209, 18.981], [1.118, 6.756, 15.238], [0.042, 2.642, 16.547], [10.269, 9.004, 17.38], [7.436, 9.086, 17.025], [4.995, 8.679, 19.323], [7.114, 7.83, 14.629], [5.834, 5.811, 14.506], [2.894, 9.545, 15.09], [2.059, 1.656, 16.31], [3.026, 4.007, 18.635], [6.801, 0.875, 17.441], [6.928, 5.983, 16.863], [6.873, -0.221, 16.676], [0.225, 3.971, 18.742], [6.867, 6.574, 14.052], [4.571, 2.079, 13.428], [2.832, 9.137, 17.391], [1.677, 5.64, 15.84], [4.852, 3.881, 14.218], [4.651, 8.332, 15.263]]}, "run_times": ["melt and quench of 2 cells with the learned potential PET-MAD, 64 runs (164 atoms): 2,029 to 5,369 s each on 4 vCPUs (AMD EPYC, Intel Xeon).", "r²SCAN relaxation, 127 runs (164 atoms): 110 to 740 s each on 16 vCPUs (AMD EPYC, Intel Xeon).", "HSE06 single point, 4 runs (164 atoms): 589 to 679 s each on 16 vCPUs (AMD EPYC)."]}